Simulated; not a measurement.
{"formula": "Ti2PdPtCu2In2", "space_group": "P-4m2", "property": "orbital make-up of the electronic states", "method": {"name": "r²SCAN, with Löwdin's projections of the states", "program": "our DFT code", "known_error": "In our tests on 61 crystals, our DFT code and VASP agreed within 0.05 eV on a centre and 1 point on a share nine times in ten, but another choice of orbitals often changes a share by 10 to 60% of itself, and typically moves a centre by 0.1 eV, or by 0.3 for an early metal's d and 0.7 for a metal's p."}, "notes": ["Our DFT code projects the states on free atoms' orbitals, made orthogonal by Löwdin's method, and our own script averages over energy, so counts and shares are approximate.", "A shell's centre is the mean energy of the middle 80% of its filled states, over all its element's atoms, and its marks are the means around their 10% and 90% points. Its count includes its share of the bonds, so a formally empty shell has one too.", "Energies are from the Fermi level, and states are counted down to −12 eV, or −17 for Ti 3d, In 5s and In 5p. A shell may have gaps between its marks, so its centre is a mean and needn't be a level. Weight in a distant band can pull a mark far out, and the centre too.", "Densities of states are of both spins, and are converged to about 5%, except beside narrow peaks and in dips. Those at the Fermi level are averaged over about 0.1 eV, so beside a steep edge they take in its tail.", "The rest of the states lies in shells that aren't named, such as most elements' outer s, or in no orbital, as between the atoms. Most metals' empty p shells aren't projected on, so their neighbours' counts and shares take in part of that weight.", "These states are calculated without spin–orbit coupling, which would split In 5p and Pt 5d."], "values": {"filled_shells": {"Ti 3d": {"electrons_per_atom": 2.9, "centre_eV": -1.95, "lower_mark_eV": -5.0, "upper_mark_eV": -0.2}, "Pd 4d": {"electrons_per_atom": 9.3, "centre_eV": -3.71, "lower_mark_eV": -4.9, "upper_mark_eV": -2.3}, "Pt 5d": {"electrons_per_atom": 8.9, "centre_eV": -3.92, "lower_mark_eV": -5.3, "upper_mark_eV": -2.2}, "Cu 3d": {"electrons_per_atom": 9.7, "centre_eV": -3.21, "lower_mark_eV": -4.2, "upper_mark_eV": -2.3}, "In 5s": {"electrons_per_atom": 1.2, "centre_eV": -6.73, "lower_mark_eV": -8.7, "upper_mark_eV": -2.1}, "In 5p": {"electrons_per_atom": 2.7, "centre_eV": -3.38, "lower_mark_eV": -6.2, "upper_mark_eV": -0.6}}, "states_at_the_fermi_level_per_eV_per_atom": 0.47, "mean_states_per_eV_per_atom_in_ranges_from_the_fermi_level": {"−1.5 to 0 eV": 0.6, "−0.3 to 0 eV": 0.65, "0 to 0.3 eV": 0.27, "0 to 1.5 eV": 0.9}, "shares_at_the_fermi_level_percent": {"Ti 3d": 62, "In 5p": 12, "Cu 3d": 8, "Pt 5d": 6, "Pd 4d": 3, "In 5s": 1, "the rest": 7}, "states_at_the_fermi_level_per_eV_per_atom_of_its_element": {"Ti 3d": 1.18, "Pd 4d": 0.13, "Pt 5d": 0.24, "Cu 3d": 0.15, "In 5s": 0.013, "In 5p": 0.23}}, "structure": {"cell": {"a": 4.461, "c": 6.337}, "sites": [["Ti", "2g", 0, 0.5, 0.2555], ["Pd", "1a", 0, 0, 0], ["Pt", "1c", 0.5, 0.5, 0.5], ["Cu", "1b", 0.5, 0.5, 0], ["Cu", "1d", 0, 0, 0.5], ["In", "2g", 0, 0.5, 0.7559]], "relaxed_in": "r²SCAN", "starting_structure": "a calculated one from the Open Quantum Materials Database"}, "ground_state": {"method": "r²SCAN", "program": "our DFT code", "energy_above_hull_meV_per_atom": 33, "magnetic_order": "none"}, "notes_on_the_results": {"notes": ["Within 1.5 eV of the Fermi level the density of states, per eV and atom and averaged over about 0.1 eV, is highest (2.34) at +1.10 eV. It stays above half of that from +0.93 to +1.38 eV. Within 1.5 eV of the Fermi level it is lowest (0.22) at +0.25 eV."]}, "run_times": {"this_property": ["Our DFT code, r²SCAN single point with density of states (8 atoms, 384 k-points, 2,475-point k-mesh for the density of states): 28 s on 16 vCPUs (AMD EPYC)."]}}